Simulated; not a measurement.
{"formula": "Rb4Th2(P2Se6)3", "space_group": "P-1", "property": "point defect", "of": {"defect": "P vacancy", "site": ["P", "2i", 0.2154, 0.085, 0.8512]}, "method": {"name": "HSE06 supercell at one k-point, with the atoms held where r²SCAN+rVV10 left them after a search in PBEsol, and corrected for its size", "program": "VASP 6.6.1, with our DFT code for the band gap and the permittivities, and pydefect 0.10.1 for the correction"}, "notes": ["VASP then ran HSE06 on three of the defect's structures and on the perfect cell, with the atoms held. Those are the states that were stable in r²SCAN or might become so, and the hybrid hasn't tested any other charge. The valence-band top is the perfect cell's highest level, moved by r²SCAN's step from its k-point to the true top, and the gap of 2.3 eV is HSE06's by our DFT code. These values leave out spin–orbit coupling, which hardly changes the ground state's gap.", "Only the nearest neighbours are listed, so longer bonds may be left out.", "The remaining notes are on the crystal's structure and ground state.", "A measured crystal that otherwise matches it is reported with a distortion to a lower symmetry, which the calculated one lacks.", "The gap in r²SCAN+rVV10 is typically 20 to 30% too narrow, by our tests."], "caution": "Some of these results are doubtful; see the notes after them.", "structure": {"cell": {"a": 10.3, "b": 10.546, "c": 16.693, "alpha": 90.4, "beta": 107.74, "gamma": 91.85}, "sites": [["Rb", "2i", 0.0239, 0.2521, 0.0321], ["Rb", "2i", 0.2585, 0.3186, 0.3705], ["Rb", "2i", 0.296, 0.8296, 0.6522], ["Rb", "2i", 0.4541, 0.7394, 0.9597], ["Th", "2i", 0.1948, 0.7755, 0.2784], ["Th", "2i", 0.2266, 0.2813, 0.6705], ["P", "2i", 0.0444, 0.9579, 0.7739], ["P", "2i", 0.0704, 0.5764, 0.4906], ["P", "2i", 0.2154, 0.085, 0.8512], ["P", "2i", 0.2739, 0.5695, 0.1218], ["P", "2i", 0.4599, 0.4948, 0.2152], ["P", "2i", 0.4911, 0.9285, 0.4466], ["Se", "2i", 0.0053, 0.9419, 0.351], ["Se", "2i", 0.0126, 0.2454, 0.4858], ["Se", "2i", 0.0313, 0.5647, 0.3518], ["Se", "2i", 0.0996, 0.7644, 0.7789], ["Se", "2i", 0.1105, 0.2711, 0.8271], ["Se", "2i", 0.1139, 0.0019, 0.1673], ["Se", "2i", 0.1237, 0.5171, 0.1871], ["Se", "2i", 0.2448, 0.4886, 0.0001], ["Se", "2i", 0.2734, 0.0296, 0.9793], ["Se", "2i", 0.2725, 0.5155, 0.5657], ["Se", "2i", 0.2945, 0.1129, 0.5379], ["Se", "2i", 0.2959, 0.7768, 0.1279], ["Se", "2i", 0.3574, 0.4507, 0.8195], ["Se", "2i", 0.3692, 0.7668, 0.4687], ["Se", "2i", 0.3741, 0.0831, 0.7886], ["Se", "2i", 0.3789, 0.0112, 0.3269], ["Se", "2i", 0.4181, 0.2947, 0.2186], ["Se", "2i", 0.468, 0.6175, 0.3277]], "relaxed_in": "r²SCAN+rVV10", "starting_structure": "a measured one from the Crystallography Open Database"}, "values": {"host_band_gap_eV": 2.33, "stable_charges": [1, -1], "transition_levels": [{"charges": "+1/-1", "above_valence_band_eV": 1.3, "below_conduction_band_eV": 1.03}]}, "ground_state": {"method": "r²SCAN+rVV10", "program": "our DFT code", "energy_above_hull_meV_per_atom": 0, "magnetic_order": "none"}, "notes_on_the_results": {"notes": ["Charges from +3 to −1 were calculated, in a supercell of 60 atoms whose images lie 10.3 Å apart. There, at one mean-value k-point, away from Γ, VASP relaxed 18 defect structures with PBEsol, and then, with r²SCAN+rVV10, the best at each charge that the defect held. A relaxation stops, often at its first step in the second functional, once it is predicted to gain under 4 meV more in the first or 8 meV in the second, and that gain is counted. One that runs out of steps may have up to 50 meV left. The size correction (after Kumagai and Oba) uses a static permittivity of 9.2 to 11.9 by axis. Of three sites it is on the one that is lowest at a charge of +1, by 0.33 and 0.48 eV in PBEsol. Its other charges were started only there, and on another site its levels may differ. Of the twelve sites that P has, only three were calculated.", "As the Fermi level rises through the gap, the defect's charge goes from +1 to −1. (+1/−1) lies 1.30 eV above the valence-band top and 1.03 eV below the conduction-band bottom. It takes more than one electron at once (negative U), and there the charge 0 lies 0.11 eV higher.", "Counting from the valence-band top, the study from r²SCAN+rVV10's energies, in the same gap, has (+1/−1) at 1.20 eV.", "At a charge of +1, one Se atom nearby moves 2.2 Å, into the empty site, and then has 1 P at 2.26 Å and 1 Se at 2.43 Å, while one other Se atom moves 1.6 Å, and 5 atoms have between them formed 1 P–Se bond of 2.26 Å and 3 Se–Se bonds of 2.43 to 2.88 Å. At a charge of −1, one Se atom nearby moves 1.7 Å towards the site, and then has 1 P at 2.32 Å and 1 Se at 2.33 Å.", "Much of the conduction-band bottom lies on Th, whose 5f levels r²SCAN+rVV10 misplaces, so the defect's levels are less sure than usual.", "The remaining notes are on the crystal's structure and ground state.", "The crystal's relaxation began in space group P1 with 60 atoms in the primitive cell, and ended within 0.03 Å of the higher symmetry of space group P-1."], "on_the_method": {"known_error": "This sort of defect wasn't checked systematically, but donors' levels deeper than 0.1 eV were 0.3 eV from measured ones on average, and anion vacancies' 0.5 eV."}}, "run_times": {"this_property": ["Our DFT code, r²SCAN single point (60 atoms, 9 k-points): 5 s on one H100 GPU.", "Our DFT code, r²SCAN single point (60 atoms, 24 k-points): 73 s on 16 vCPUs (Intel Xeon).", "Our DFT code, r²SCAN single point with band energies, 4 runs (60 atoms): from 32 s (12 k-points, bands at 4 k-points) to 3.4 min (9 k-points, bands at 15 k-points) on 16 vCPUs (AMD EPYC), summing to 7.5 min.", "Our DFT code, HSE06 single point with band energies (60 atoms, 4 k-points, bands at 3 k-points): 37 min on 32 vCPUs (AMD EPYC).", "Our DFT code, r²SCAN DFPT Γ-point phonons, permittivity and Born charges with their ground state (60 atoms, 12 k-points, further k-points of its own for the field's response): 35 s on one H100 GPU.", "pydefect, finite-size charge corrections, 21 runs: 2 to 3 s each on 4 vCPUs, summing to 46 s.", "Its runs, timed or not, include those on the perfect crystal, and the semilocal search for the defect's structures."]}}